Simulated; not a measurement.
{"formula": "TiTa2Ge2", "space_group": "P4/mbm", "property": "optical response and colour of a metal", "method": {"name": "r²SCAN", "program": "dft", "known_error": "In our tests on 21 metals, its reflectance near 633 nm missed the measured one by 4 percentage points in the median, but by 19 to 28 in copper, TiN and AuAl₂, and in an earlier test by 38 in VN."}, "notes": ["The spectrum is that of independent particles, without local fields or spin–orbit coupling. The free electrons' damping isn't calculated, but taken as 0.1 eV. The transitions between bands are smeared by 0.1 eV, and their lifetimes, which would smooth peaks and dips, are left out.", "A reflectance is a flat surface's at normal incidence, and the colour is that of its mirror reflection in daylight. They and ε are means over polarisations. The film is free-standing and has that mean ε, and the sunlight is AM1.5G. The sphere is far smaller than the wavelength, and a value for a range is a mean over photon energy.", "The lowest plasmon is taken as the first energy at which ε₁ rises through zero with an ε₂ under 2, or under 5 if that zero is sharp. The strongest peak of energy loss can lie far higher. Over 8 eV ε₁ often grazes zero, so the plasmon can be many eV wide, and another zero could have counted. Its energy hasn't been tested against measurement."], "values": {"unscreened_plasma_energy_of_free_electrons_eV": 2.51, "least_unscreened_plasma_energy_over_polarisations_eV": 2.41, "polarisation_of_plasmon_and_onset": "none, as they are those of the mean ε", "lowest_plasmon_eV": 19.99, "interband_onset_eV": null, "reflectance_percent": {"450 nm": 45, "550 nm": 52, "633 nm": 56, "650 nm": 57}, "permittivity_at_633_nm": {"ε1": -0.12, "ε2": 23}, "interband_ε2": {"0.5 eV": 67, "0.75 eV": 52, "1 eV": 43, "1.25 eV": 32, "1.5 eV": 31, "2 eV": 22, "3 eV": 15, "5 eV": 11}, "plasmonic_quality_−ε1/ε2_at_633_nm": 0.01, "colour_CIELAB": {"L*": 77, "a*": 1, "b*": 7, "C*": 7}, "sunlight_absorbed_by_an_opaque_piece_percent": 44, "daylight_through_a_10_nm_film_percent": 24, "width_of_hyperbolic_range_eV": 0.0, "absorption_of_a_small_sphere_in_water_um2_per_um3": {"400 to 700 nm": 14, "700 to 1350 nm": 4.3}, "mean_interband_ε2_from_800_to_2500_nm": 43}, "structure": {"cell": {"a": 6.743, "c": 3.568}, "sites": [["Ti", "2a", 0, 0, 0], ["Ta", "4h", 0.1684, 0.6684, 0.5], ["Ge", "4g", 0.3663, 0.8663, 0]], "relaxed_in": "r²SCAN", "starting_structure": "a calculated one from the Alexandria database"}, "ground_state": {"method": "r²SCAN", "program": "dft", "energy_above_hull_meV_per_atom": 65, "magnetic_order": "none"}, "notes_on_the_results": {"notes": ["The free electrons' plasma energy is 2.51 eV (2.4 across c and 2.7 along c). The mean ε₁ first rises through zero at 0.25 eV, but with an ε₂ of 116 that is too damped to count as a plasmon. The lowest zero that is sharp, or has little loss, is the plasmon at 19.99 eV.", "Up to 8 eV, the mean ε₂ of the transitions between bands has a local peak of 12 at 6.8 eV. It is already over 1 at 0.3 eV, the lowest energy that is looked at, so no onset is given. A clear window, in which it stays under 1 just above the plasmon, is looked for only where the plasmon lies under 5 eV.", "At 633 nm, by axis, ε is −2.4 + 24i across c and 4.4 + 20i along c. Depending on the polarisation, it reflects 58% across c and 51% along c, a contrast of 7 points.", "The absorption of a small sphere of it in water has no strong, clear peak between 0.5 and 5 eV, but rises to 39 μm² per μm³ by 5 eV. The sphere's plasmon needs ε₁ near −3.5 and a small ε₂.", "From 1.70 eV to 2.33 eV, ε₁ is negative for one polarisation and positive for another, and that is the widest of several such stretches. But to count as hyperbolic it has to be larger in size than ε₂ in both, and no such range is 0.05 eV wide. Within that stretch it comes nearest at 1.96 eV, where ε is −2.4 + 24i across c and 4.4 + 20i along c."]}, "run_times": {"this_property": ["r²SCAN single point with independent-particle optics (10 atoms, 384 k-points, 96-point k-mesh for the optics, 148 bands, k·p interpolation between the k-points): 46 s on 4 vCPUs (AMD EPYC)."]}}